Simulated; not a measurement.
{"formula": "TaP", "space_group": "I4_1md", "property": "optical response and colour of a metal", "method": {"name": "r²SCAN", "program": "dft", "known_error": "In our tests on 21 metals, its reflectance near 633 nm missed the measured one by 4 percentage points in the median, but by 19 to 28 in copper, TiN and AuAl₂, and in an earlier test by 38 in VN."}, "notes": ["The spectrum is that of independent particles, without local fields or spin–orbit coupling. The free electrons' damping isn't calculated, but taken as 0.1 eV. The transitions between bands are smeared by 0.1 eV, and their lifetimes, which would smooth peaks and dips, are left out.", "A reflectance is a flat surface's at normal incidence, and the colour is that of its mirror reflection in daylight. They and ε are means over polarisations. The film is free-standing and has that mean ε, and the sunlight is AM1.5G. The sphere is far smaller than the wavelength, and a value for a range is a mean over photon energy."], "caution": "Some of these results are doubtful; see the notes after them.", "structure": {"cell": {"a": 3.324, "c": 11.391}, "sites": [["Ta", "4a", 0, 0, 0], ["P", "4a", 0, 0, 0.4168]], "relaxed_in": "r²SCAN", "starting_structure": "a calculated one from the Materials Project"}, "values": {"unscreened_plasma_energy_of_free_electrons_eV": null, "polarisation_of_plasmon_and_onset": "none, as they are those of the mean ε", "lowest_plasmon_eV": null, "interband_onset_eV": null, "reflectance_percent": {"450 nm": 46, "550 nm": 47, "633 nm": 47, "650 nm": 47}, "permittivity_at_633_nm": {"ε1": 12, "ε2": 18}, "interband_ε2": {"0.5 eV": 39, "0.75 eV": 28, "1 eV": 29, "1.25 eV": 27, "1.5 eV": 19, "2 eV": 18, "3 eV": 15, "5 eV": 14}, "colour_CIELAB": {"L*": 74, "a*": 0, "b*": 1, "C*": 1}, "sunlight_absorbed_by_an_opaque_piece_percent": 50, "daylight_through_a_10_nm_film_percent": 24, "width_of_hyperbolic_range_eV": 0.0, "absorption_of_a_small_sphere_in_water_um2_per_um3": {"400 to 700 nm": 10, "700 to 1350 nm": 4.2}, "mean_interband_ε2_from_800_to_2500_nm": 28}, "ground_state": {"method": "r²SCAN", "program": "dft", "energy_above_hull_meV_per_atom": 0, "magnetic_order": "none"}, "notes_on_the_results": {"notes": ["In this method it is a semimetal, whose few free carriers depend on how the Fermi level is smeared. Their plasma energy comes out about 1.3 eV (1.5 across c and 0.8 along c), which is too rough to count as a value, and the plasmon gets none either.", "Up to 8 eV, the mean ε₂ of the transitions between bands has a local peak of 15 at 4.8 eV. It is already over 1 at 0.3 eV, the lowest energy that is looked at, so no onset is given.", "The absorption of a small sphere of it in water has no strong, clear peak between 0.5 and 5 eV, but rises to 31 μm² per μm³ by 5 eV. The sphere's plasmon needs ε₁ near −3.5 and a small ε₂.", "From 6.31 eV to 6.52 eV, ε₁ is negative for one polarisation and positive for another, and that is the widest of several such stretches. But to count as hyperbolic it has to be larger in size than ε₂ in both, and no such range is 0.05 eV wide. Within that stretch it comes nearest at 6.47 eV, where ε is −0.88 + 13i across c and 1.0 + 15i along c.", "The remaining notes are on the crystal's structure and ground state.", "The ground state's bands, in r²SCAN, touch or overlap only slightly, and that functional can close a real gap."]}, "run_times": {"this_property": ["r²SCAN single point with independent-particle optics (4 atoms, 972 k-points, 30 empty bands): 12 min on 4 vCPUs (Intel Xeon)."]}}